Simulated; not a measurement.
{"formula": "RbNaCdSe2", "space_group": "P3m1", "property": "orbital make-up of the electronic states", "method": {"name": "r²SCAN+rVV10, with Löwdin's projections of the states", "program": "our DFT code", "known_error": "In our tests on 61 crystals, our DFT code and VASP agreed within 0.05 eV on a centre and 1 point on a share nine times in ten, but another choice of orbitals often changes a share by 10 to 60% of itself, and typically moves a centre by 0.1 eV, or by 0.3 for an early metal's d and 0.7 for a metal's p."}, "notes": ["Our DFT code projects the states on free atoms' orbitals, made orthogonal by Löwdin's method, and our own script averages over energy, so counts and shares are approximate.", "A shell's centre is the mean energy of the middle 80% of its filled states, over all its element's atoms, and its marks are the means around their 10% and 90% points. Its count includes its share of the bonds, so a formally empty shell has one too.", "In our tests against measurement (in arXiv:1505.05245 and arXiv:2007.11150), r²SCAN put the d states of Zn and Cd 1.6 to 3.2 eV too high.", "Energies are from the valence-band top, and states are counted down to −17 eV. A shell may have gaps between its marks, so its centre is a mean and needn't be a level. Weight in a distant band can pull a mark far out, and the centre too.", "The shares of the highest filled and the lowest empty state are means over any states that are degenerate with them. Those within 0.3 eV can differ, since a flatter band nearby can outweigh that state.", "These states are calculated without spin–orbit coupling, which would split Rb 4p and Se 4p.", "The remaining notes are on the crystal's structure and ground state.", "The gap in r²SCAN+rVV10 is typically 20 to 30% too narrow, by our tests."], "caution": "Some of these results are doubtful; see the notes after them.", "values": {"filled_shells": {"Rb 4p": {"electrons_per_atom": 6.0, "centre_eV": -10.37, "lower_mark_eV": -10.6, "upper_mark_eV": -10.2}, "Cd 4d": {"electrons_per_atom": 10.0, "centre_eV": -7.94, "lower_mark_eV": -8.1, "upper_mark_eV": -7.8}, "Se 4p": {"electrons_per_atom": 5.3, "centre_eV": -1.24, "lower_mark_eV": -3.1, "upper_mark_eV": -0.3}}, "shares_within_0.3_eV_of_the_valence_band_top_percent": {"Se 4p": 97, "Cd 4d": 1, "the rest": 2}, "shares_within_0.3_eV_of_the_conduction_band_bottom_percent": {"Se 4p": 16, "the rest": 83}, "shares_of_the_highest_filled_state_percent": {"Se 4p": 98, "Cd 4d": 1, "the rest": 1}, "shares_of_the_lowest_empty_state_percent": {"Se 4p": 9, "the rest": 91}}, "structure": {"cell": {"a": 4.588, "c": 8.047}, "sites": [["Rb", "1a", 0, 0, 0], ["Na", "1b", "1/3", "2/3", 0.3537], ["Cd", "1c", "2/3", "1/3", 0.5979], ["Se", "1b", "1/3", "2/3", 0.7147], ["Se", "1c", "2/3", "1/3", 0.2703]], "relaxed_in": "r²SCAN+rVV10", "starting_structure": "a calculated one, made by putting other elements into a structure from the Materials Project or the Crystallography Open Database and relaxing it with the learned potential PET-OMat"}, "ground_state": {"method": "r²SCAN+rVV10", "program": "our DFT code", "energy_above_hull_meV_per_atom": 36, "magnetic_order": "none"}, "notes_on_the_results": {"notes": ["The highest energy at which Rb 4p holds most of the states is −10.11 eV, and the next band begins 2.00 eV above that.", "The rest of the states lies in shells that aren't named, such as most elements' outer s, or in no orbital, as between the atoms. At the conduction-band bottom it is so large that the named shells are a poor description. Most metals' empty p shells aren't projected on, so their neighbours' counts and shares take in part of that weight.", "The remaining notes are on the crystal's structure and ground state.", "The crystal lies 36 meV per atom above another structure of this formula, one from our own calculations in space group C2/m."]}, "run_times": {"this_property": ["Our DFT code, r²SCAN+rVV10 single point with density of states (5 atoms, 147 k-points, 1,372-point k-mesh for the density of states): 8 s on 16 vCPUs (AMD EPYC)."]}}